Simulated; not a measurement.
{"formula": "Cs3K2PuF9", "space_group": "P-3m1", "property": "orbital make-up of the electronic states", "method": {"name": "r²SCAN+U (U = 1 eV on Pu), with Löwdin's projections of the states", "program": "dft", "known_error": "We haven't tested it with a U on an f shell, and without a U another choice of orbitals often changes a share by 10 to 60% of itself, and typically moves a centre by 0.1 eV, or by 0.3 for an early metal's d and 0.7 for a metal's p."}, "notes": ["The DFT code projects the states on free atoms' orbitals, made orthogonal by Löwdin's method, and our own script averages over energy, so counts and shares are approximate.", "A shell's centre is the mean energy of the middle 80% of its filled states, over all its element's atoms, and its marks are the means around their 10% and 90% points. Its count includes its share of the bonds, so a formally empty shell has one too.", "What a shell has below the lowest energy that is counted, as in the 2s bands of N, O and F, is left out, so its count can be short.", "Energies are from the valence-band top, and states are counted down to −12 eV, or −17 for Cs 5p and K 3p. A shell may have gaps between its marks, so its centre is a mean and needn't be a level. Weight in a distant band can pull a mark far out, and the centre too.", "The U lowers the filled states of the shell that it acts on and raises the empty ones, so these figures depend on its size.", "In reality the 5f states of Pu are much changed by spin–orbit coupling and by correlation, which are left out, so their figures are only a rough guide.", "The shares of the highest filled and the lowest empty state are means over any states that are degenerate with them. Those within 0.3 eV can differ, since a flatter band nearby can outweigh that state.", "The rest of the states lies in shells that aren't named, such as most elements' outer s, or in no orbital, as between the atoms. Most metals' empty p shells aren't projected on, so their neighbours' counts and shares take in part of that weight.", "The empty d shell of Cs isn't projected on, so the other atoms' shares take in part of that weight.", "The d shell of Pu is wide enough to take in part of the neighbours' states, so its weight in the filled states can be too high.", "These states are calculated without spin–orbit coupling, which would split Cs 5p.", "The remaining notes are on the crystal's structure and ground state.", "r²SCAN+U can choose the wrong magnetic order, or give one to a crystal that really has none."], "caution": "The crystal's structure or ground state is in some doubt; see the notes after the results.", "structure": {"cell": {"a": 6.782, "c": 8.653}, "sites": [["Cs", "1a", 0, 0, 0], ["Cs", "2d", "1/3", "2/3", 0.2415], ["K", "2d", "1/3", "2/3", 0.8172], ["Pu", "1b", 0, 0, 0.5], ["F", "3e", 0.5, 0, 0], ["F", "6i", 0.1444, 0.8556, 0.6544]], "relaxed_in": "r²SCAN+U (U = 1 eV on Pu)", "starting_structure": "a calculated one from the Alexandria database"}, "values": {"filled_shells": {"Cs 5p": {"electrons_per_atom": 5.9, "centre_eV": -5.82, "lower_mark_eV": -6.1, "upper_mark_eV": -5.4}, "K 3p": {"electrons_per_atom": 6.0, "centre_eV": -10.03, "lower_mark_eV": -10.1, "upper_mark_eV": -9.9}, "Pu 6d": {"electrons_per_atom": 1.2, "centre_eV": -3.71, "lower_mark_eV": -5.1, "upper_mark_eV": -3.4}, "Pu 5f": {"electrons_per_atom": 4.7, "centre_eV": -1.19, "lower_mark_eV": -3.3, "upper_mark_eV": 0.0}, "F 2p": {"electrons_per_atom": 5.7, "centre_eV": -2.15, "lower_mark_eV": -3.8, "upper_mark_eV": -0.3}}, "shares_within_0.3_eV_of_the_valence_band_top_percent": {"F 2p": 70, "Pu 5f": 27, "the rest": 3}, "shares_within_0.3_eV_of_the_conduction_band_bottom_percent": {"Pu 5f": 92, "F 2p": 6, "the rest": 2}, "shares_of_the_highest_filled_state_percent": {"Pu 5f": 72, "F 2p": 25, "the rest": 2}, "shares_of_the_lowest_empty_state_percent": {"Pu 5f": 92, "F 2p": 6, "the rest": 2}, "other_spins_edge_below_the_valence_band_top_eV": 0.19, "other_spins_edge_above_the_conduction_band_bottom_eV": 0.97, "top_and_bottom_have_opposite_spins": false}, "ground_state": {"method": "r²SCAN+U", "program": "dft", "energy_above_hull_meV_per_atom": 39, "magnetic_order": "ferromagnetic", "kind_of_order_is_decided_in_this_method": false}, "notes_on_the_results": {"notes": ["The highest energy at which Cs 5p holds most of the states is −5.56 eV, and the next band begins 1.40 eV above that. The highest energy at which K 3p holds most of the states is −9.91 eV, and the next band begins 3.75 eV above that.", "The remaining notes are on the crystal's structure and ground state.", "The ground state's moments on plutonium are the spins alone, without the orbital moments that spin–orbit coupling brings. The real moments on plutonium, and their order, may be quite different, or they may vanish.", "The magnetic order is undecided, since the lowest states are too close to rank with confidence.", "The electrons with a U may settle in several states, and this is the lowest that a search found in this cell."]}, "run_times": {"this_property": ["r²SCAN+U single point with density of states (15 atoms, 75 k-points, 700-point k-mesh for the density of states, spin-polarised): 55 s on 16 vCPUs (Intel Xeon)."]}}